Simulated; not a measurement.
{"formula": "LaBr3", "space_group": "P6_3/m", "property": "relaxed structure and ground state", "method": {"name": "LAK", "program": "VASP 6.6.1", "in_general": "The crystal is relaxed with density functional theory in VASP, a plane-wave PAW code, using LAK, a meta-GGA functional, with spin. DFT starts from a learned potential's guess (PET-MAD or PET-OMat) where that lies near the starting structure, and from the starting structure too where the guess goes far. A few collinear magnetic orders are tried wherever a moment survives, and the relaxation keeps the starting symmetry unless such an order lowers it. All this is at 0 K, for perfectly ordered crystals, without zero-point energy, spin–orbit coupling, a Hubbard U or long-range dispersion forces. VASP gives the energies, forces and stresses, and our own optimiser moves the atoms and the cell, with the stress corrected for the finite cutoff."}, "structure": {"cell": {"a": 8.13, "c": 4.582}, "sites": [["La", "2c", "1/3", "2/3", 0.25], ["Br", "6h", 0.3865, 0.0868, 0.25]], "relaxed_in": "LAK", "starting_structure": "a measured one from the Crystallography Open Database", "before_relaxation": {"space_group": "P6_3/m", "cell": {"a": 7.965, "c": 4.512}, "sites": [["La", "2c", "1/3", "2/3", 0.25], ["Br", "6h", 0.3851, 0.0863, 0.25]]}}, "values": {"volume_Å3_per_atom": 32.78, "density_g_per_cm3": 4.79, "formation_energy_eV_per_atom": -2.267, "band_gap_eV": 3.73, "least_direct_gap_eV": 3.73, "magnetic_order": "none"}, "measured": ["Measured at an unlisted temperature: a = 7.965 Å and c = 4.512 Å (Krämer et al., Zeitschrift für anorganische und allgemeine Chemie 575, 61, 1989; COD 1540318). The relaxed volume is 5.8% larger. In the measured cell, the relaxed fractional coordinates put every atom within 0.01 Å of its measured place."], "notes_on_the_results": {"notes": ["Relaxed LaBr₃: space group P6_3/m, 8 atoms in the primitive cell, 32.78 Å³ per atom, 4.79 g/cm³", "Neighbours: La has 9 Br (6 at 3.14 and 3 at 3.22 Å) [LaBr₉ tricapped trigonal prism]. Br has 3 La (2 at 3.14 and 1 at 3.22 Å).", "Formation energy: −2.267 eV per atom, from double hcp La (space group P6_3/mmc, antiferromagnetic in LAK, unlike the real metal) and solid Br₂ (space group Cmce).", "Magnetism: no moments survive from a start with parallel spins.", "Band gap (LAK): 3.73 eV, direct, at Γ. The valence bands are as high at M, to within 0.01 eV."]}, "run_times": {"this_calculation": ["VASP, LAK single point, 2 runs (8 atoms): 3.1 min (36 k-points, spin-polarised, light settings) and 4.0 min (112 k-points) on 4 vCPUs (AMD EPYC).", "The learned potential PET-OMat, finite-difference Hessian to precondition DFT's relaxation (8 atoms): 9 s on 4 vCPUs (AMD EPYC).", "VASP, LAK relaxation (8 atoms, 36 k-points, 4 steps): 6.0 min on 4 vCPUs (AMD EPYC).", "VASP, LAK single point with band energies (8 atoms, 45 k-points, bands at 101 k-points): 10 min on 4 vCPUs (AMD EPYC).", "Together these used 94 vCPU-minutes."]}}